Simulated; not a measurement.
{"material": "amorphous Dy₀.₉Si₀.₁O₁.₃₃N₀.₁₅ on 4H-SiC", "family": "amorphous insulators on GaN and silicon carbide", "design": {"channel": "4H-SiC", "host": "Dy", "guest": "Si", "share": 0.1, "nitrogen": 0.1}, "what": "one cell of amorphous Dy₀.₉Si₀.₁O₁.₃₃N₀.₁₅", "formula": "Dy36N6O53Si4", "method": "Quenched from the melt with the learned potential PET-MAD, which also gave the vibrations, and relaxed with its cell in r²SCAN (our DFT code). The gap with vibrations is from one snapshot, so its difference from the gap at rest is noisy. A gap is at Γ. It passes over one filled level for every 20 anions, and up to as many empty ones that are spread over fewer than ten atoms. The optical permittivity is from r²SCAN in VASP.", "check_against_measurements": {"summary": "Barriers for holes were compared with 18 photoemission values from three groups, mostly of simple oxides on GaN. A change of insulator within one group's values was 0.63 eV off, against 1.03 eV for predicting no change, but among the metal oxides alone it was hardly better than predicting no change. Barriers for electrons failed the same check (1.6 eV off, no better than no change), and oxynitrides, the interface's own dipole and the other properties are unchecked.", "properties": {"barrier for holes": {"bar": "missed, with an error in a change of 0.63 eV, where 0.5 was allowed and predicting no change gives 1.03", "least_change_taken_as_resolved": "0.65 eV"}}, "failed": {"barrier for electrons": "an error in a change of 1.63 eV, against a bar of 0.50 and 1.60 for predicting no change"}}, "known_limit": "Against 12 measured cases on GaN and SiC, ten of this method's conduction edges were within about 0.8 eV, as often high as low. MgO's was about 3 eV too low, and that of an oxide of Al and Ti 1.5 eV too high. So a change in the barrier for electrons between insulators was no better than predicting none. Where our DFT code holds a lanthanide's 4f shell in the core, it uses pslibrary's PAW files with an added f projector. That projector was set by agreement with VASP, so a repeat in VASP isn't wholly independent.", "caveats": ["The learned potential treated Dy as Y. DFT has Dy with its 4f shell in the core, so the edges leave out any 4f levels.", "By our own rule, a cell is partly crystallised if its cations' strongest Bragg peak is over half a perfect crystal's. Glassy ones have 0.15 to 0.4 of it, and some lie between.", "The hybrid's gaps of these glasses can miss those of real films by about 2 eV either way. Silica's is 9.9 eV against a measured 8.9 (Afanas'ev and Stesmans, 2000), and MgO's barriers on GaN are 2.3 eV for holes and 0.1 for electrons, against a measured 1.2 and 2.8 (Supardan and colleagues, 2019)."], "quench_ps": 13.8, "partly_crystallised": false, "density_g_cm3": 7.768, "optical_permittivity_zz": 3.963, "gap_ev": {"r2scan": 3.202, "hse06": 4.027, "dielectric_dependent_pbe0": 4.774, "dielectric_dependent_pbe0_with_vibrations": 4.857}, "cations": {"Dy": {"anions_around": 6.083, "median_bond_angstrom": 2.299}, "Si": {"anions_around": 4.0, "median_bond_angstrom": 1.634}}, "largest_force_left_ev_angstrom": 0.056, "structure_from_learned_potential": {"lattice_angstrom": [[11.357, 0.0, 0.0], [0.0, 11.357, 0.0], [0.0, 0.0, 11.357]], "sites_fractional": [["O", 0.8747, 0.4479, 0.904], ["Dy", 0.8343, 0.8623, 0.9828], ["Dy", 0.0963, 0.1114, 0.4187], ["Dy", 0.9683, 0.5813, 0.0165], ["O", 0.0673, 0.4235, 0.1145], ["O", 0.514, 0.0125, 0.4195], ["O", 0.7191, 0.9165, 0.8232], ["Dy", 0.6631, 0.9068, 0.4793], ["Dy", 0.19, 0.4003, 0.9345], ["Dy", 0.354, 0.8713, 0.3321], ["O", 0.4148, 0.9907, 0.1873], ["O", 0.5747, 0.296, 0.3757], ["Dy", 0.1538, 0.0411, 0.7195], ["Dy", 0.3818, 0.3768, 0.3852], ["O", 0.1928, 0.1926, 0.5903], ["O", 0.7078, 0.5944, 0.3774], ["O", 0.1244, 0.748, 0.5691], ["O", 0.3445, 0.7169, 0.4605], ["Dy", 0.8165, 0.6946, 0.2529], ["N", 0.5081, 0.1927, 0.9128], ["Dy", 0.6129, 0.5818, 0.032], ["Dy", 0.7133, 0.731, 0.7269], ["O", 0.0385, 0.294, 0.8493], ["O", 0.4475, 0.6955, 0.038], ["N", 0.3823, 0.024, 0.705], ["Dy", 0.3465, 0.0933, 0.0335], ["O", 0.0111, 0.0171, 0.5787], ["Dy", 0.7052, 0.1903, 0.026], ["O", 0.9899, 0.0309, 0.8305], ["Dy", 0.711, 0.4298, 0.7874], ["N", 0.6295, 0.3801, 0.0353], ["O", 0.4861, 0.5232, 0.2595], ["Dy", 0.7431, 0.2256, 0.4572], ["O", 0.0884, 0.2759, 0.2915], ["O", 0.9669, 0.6626, 0.3874], ["O", 0.5325, 0.7967, 0.3001], ["O", 0.8298, 0.8386, 0.6054], ["Dy", 0.0953, 0.8565, 0.1614], ["O", 0.0211, 0.5262, 0.6216], ["O", 0.7691, 0.5635, 0.6658], ["N", 0.1561, 0.6051, 0.9261], ["Si", 0.5407, 0.3752, 0.6009], ["Dy", 0.3102, 0.8235, 0.6231], ["O", 0.9071, 0.2424, 0.0342], ["Si", 0.4916, 0.3231, 0.0095], ["O", 0.2326, 0.1557, 0.8709], ["Dy", 0.0648, 0.1083, 0.9831], ["O", 0.7071, 0.7436, 0.084], ["O", 0.7966, 0.244, 0.8378], ["Dy", 0.3768, 0.0999, 0.5231], ["O", 0.263, 0.424, 0.2332], ["N", 0.3898, 0.4326, 0.9809], ["Dy", 0.8592, 0.5388, 0.5039], ["O", 0.9074, 0.1584, 0.375], ["O", 0.9509, 0.9838, 0.0798], ["O", 0.2313, 0.4594, 0.4785], ["O", 0.696, 0.9995, 0.0908], ["O", 0.4446, 0.2719, 0.5804], ["O", 0.4447, 0.9316, 0.957], ["Dy", 0.5293, 0.651, 0.4313], ["O", 0.4539, 0.243, 0.1263], ["O", 0.2577, 0.9582, 0.4781], ["O", 0.7193, 0.0703, 0.5707], ["O", 0.8001, 0.8732, 0.3468], ["O", 0.9002, 0.7161, 0.8635], ["Dy", 0.1682, 0.6304, 0.4258], ["Dy", 0.2943, 0.8061, 0.9206], ["Dy", 0.8521, 0.0115, 0.6971], ["Dy", 0.66, 0.4281, 0.2636], ["O", 0.3418, 0.1933, 0.3535], ["Dy", 0.4127, 0.5472, 0.8136], ["Dy", 0.9105, 0.3279, 0.2278], ["O", 0.3825, 0.7257, 0.7708], ["Dy", 0.0601, 0.6835, 0.7532], ["O", 0.1763, 0.8501, 0.7728], ["Dy", 0.3756, 0.2395, 0.769], ["O", 0.4961, 0.484, 0.523], ["Dy", 0.5116, 0.1394, 0.274], ["Si", 0.1623, 0.3363, 0.1869], ["O", 0.5185, 0.4009, 0.7416], ["Dy", 0.5511, 0.8635, 0.1136], ["N", 0.0453, 0.9544, 0.3161], ["O", 0.1979, 0.2411, 0.0859], ["O", 0.2692, 0.4111, 0.7568], ["O", 0.8282, 0.3881, 0.3898], ["O", 0.5845, 0.7681, 0.5821], ["O", 0.6131, 0.5963, 0.8488], ["Dy", 0.337, 0.5792, 0.142], ["O", 0.9491, 0.7426, 0.1147], ["O", 0.6801, 0.3437, 0.6019], ["O", 0.2343, 0.7263, 0.2374], ["Dy", 0.1425, 0.3794, 0.6219], ["Dy", 0.9786, 0.8502, 0.474], ["Dy", 0.5386, 0.0094, 0.8173], ["O", 0.1985, 0.957, 0.0297], ["Si", 0.908, 0.3088, 0.9027], ["O", 0.7372, 0.2134, 0.2212], ["O", 0.8194, 0.512, 0.1628], ["Dy", 0.86, 0.0241, 0.2449]]}, "structure_after_r2scan": {"lattice_angstrom": [[11.289, 0.053, -0.309], [0.053, 11.173, 0.097], [-0.309, 0.097, 11.693]], "sites_fractional": [["O", 0.8348, 0.4656, 0.9457], ["Dy", 0.821, 0.864, 0.977], ["Dy", 0.119, 0.1229, 0.4127], ["Dy", 0.9876, 0.5974, 0.0031], ["O", 0.0635, 0.4371, 0.1198], ["O", 0.4979, 0.0032, 0.4255], ["O", 0.7228, 0.9076, 0.8011], ["Dy", 0.6623, 0.9005, 0.4432], ["Dy", 0.1883, 0.3979, 0.9222], ["Dy", 0.3507, 0.8862, 0.3359], ["O", 0.4047, 0.9849, 0.1811], ["O", 0.5718, 0.2912, 0.3708], ["Dy", 0.1557, 0.0561, 0.7121], ["Dy", 0.3798, 0.3747, 0.3824], ["O", 0.1847, 0.203, 0.5844], ["O", 0.7137, 0.6162, 0.3783], ["O", 0.136, 0.7314, 0.5531], ["O", 0.3502, 0.7294, 0.4554], ["Dy", 0.8311, 0.6979, 0.2502], ["N", 0.5038, 0.1933, 0.9367], ["Dy", 0.669, 0.5626, 0.0271], ["Dy", 0.722, 0.7202, 0.7236], ["O", 0.0045, 0.3137, 0.9061], ["O", 0.4805, 0.6662, 0.0303], ["N", 0.3867, 0.0479, 0.7243], ["Dy", 0.336, 0.0894, 0.0275], ["O", 0.0161, 0.0154, 0.5657], ["Dy", 0.6865, 0.1771, 0.051], ["O", 0.9902, 0.0535, 0.8069], ["Dy", 0.7183, 0.4185, 0.7751], ["N", 0.6116, 0.3736, 0.0881], ["O", 0.4742, 0.5317, 0.2821], ["Dy", 0.7441, 0.2132, 0.4446], ["O", 0.1039, 0.2891, 0.2916], ["O", 0.9803, 0.652, 0.3787], ["O", 0.5356, 0.8063, 0.3008], ["O", 0.8878, 0.7935, 0.6231], ["Dy", 0.1053, 0.8636, 0.148], ["O", 0.0211, 0.5174, 0.6289], ["O", 0.7754, 0.549, 0.6591], ["N", 0.1628, 0.6189, 0.9251], ["Si", 0.538, 0.37, 0.6022], ["Dy", 0.3023, 0.8151, 0.6176], ["O", 0.8788, 0.2562, 0.0866], ["Si", 0.479, 0.319, 0.0329], ["O", 0.2187, 0.1866, 0.8631], ["Dy", 0.0491, 0.1185, 0.9692], ["O", 0.715, 0.7467, 0.0888], ["O", 0.7752, 0.2514, 0.8884], ["Dy", 0.3869, 0.1001, 0.5386], ["O", 0.2739, 0.4217, 0.2196], ["N", 0.3794, 0.4242, 0.9823], ["Dy", 0.8637, 0.5473, 0.5026], ["O", 0.9179, 0.177, 0.357], ["O", 0.9356, 0.995, 0.0695], ["O", 0.2386, 0.4725, 0.4613], ["O", 0.6623, 0.9821, 0.0217], ["O", 0.4224, 0.287, 0.5806], ["O", 0.4252, 0.9175, 0.9594], ["Dy", 0.5298, 0.6542, 0.4328], ["O", 0.4241, 0.2341, 0.1345], ["O", 0.2566, 0.9657, 0.4931], ["O", 0.7424, 0.0465, 0.5421], ["O", 0.826, 0.8737, 0.3468], ["O", 0.8955, 0.7142, 0.8626], ["Dy", 0.181, 0.6394, 0.3937], ["Dy", 0.2698, 0.8012, 0.9024], ["Dy", 0.8636, 0.9837, 0.6804], ["Dy", 0.6493, 0.4455, 0.2805], ["O", 0.3265, 0.1847, 0.3676], ["Dy", 0.43, 0.5509, 0.8349], ["Dy", 0.9239, 0.3548, 0.2477], ["O", 0.3799, 0.7251, 0.7712], ["Dy", 0.0391, 0.6907, 0.7252], ["O", 0.1647, 0.8532, 0.7502], ["Dy", 0.3829, 0.2454, 0.7808], ["O", 0.5142, 0.4804, 0.5154], ["Dy", 0.4972, 0.1327, 0.2786], ["Si", 0.1636, 0.3403, 0.1784], ["O", 0.5238, 0.4039, 0.7381], ["Dy", 0.5408, 0.8453, 0.1077], ["N", 0.0715, 0.955, 0.3067], ["O", 0.1823, 0.2396, 0.0821], ["O", 0.2744, 0.4257, 0.7582], ["O", 0.818, 0.3914, 0.3983], ["O", 0.6114, 0.7713, 0.5685], ["O", 0.6314, 0.5846, 0.8431], ["Dy", 0.3521, 0.5758, 0.1326], ["O", 0.9588, 0.7461, 0.1109], ["O", 0.6701, 0.3101, 0.6066], ["O", 0.2472, 0.7312, 0.223], ["Dy", 0.1669, 0.3966, 0.6074], ["Dy", 1.0, 0.853, 0.465], ["Dy", 0.5444, 0.0006, 0.8474], ["O", 0.1809, 0.9635, 0.0049], ["Si", 0.8775, 0.3256, 0.9601], ["O", 0.6948, 0.1174, 0.2492], ["O", 0.8067, 0.5157, 0.1791], ["Dy", 0.8807, 0.0286, 0.2464]]}, "run_times": ["r²SCAN and HSE06 on the channel's crystal in our DFT code (8 atoms): 8 s on 16 vCPUs (Intel Xeon).", "melt, quench and vibrations of the glass with PET-MAD, 6 runs (99 atoms): 1,351 to 1,722 s each on 4 vCPUs (AMD EPYC).", "r²SCAN relaxation of the glass in our DFT code, 6 runs (99 atoms): 320 to 994 s each on 16 vCPUs (Intel Xeon).", "levels of the glass in our DFT code, once with HSE06 and twice with dielectric-dependent PBE0, 6 runs (99 atoms): 494 to 2,097 s each on 16 vCPUs (Intel Xeon).", "melt and quench of the insulator on the channel with PET-MAD, 10 runs (276 atoms): 872 to 1,793 s each on 16 vCPUs (AMD EPYC, Intel Xeon).", "r²SCAN relaxation of the stack in our DFT code, 10 runs (372 atoms): 273 to 887 s each on 16 vCPUs (AMD EPYC, Intel Xeon)."]}